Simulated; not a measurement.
{"formula": "Ni4CoO8", "space_group": "C2/m", "property": "electric field gradients and quadrupole couplings", "method": {"name": "r²SCAN+U (U = 2.4 eV on Ni and 2.3 eV on Co)", "program": "our DFT code", "known_error": "In our tests on 74 crystals, none a known magnet or with a U, 83 quadrupole couplings lay typically 10% from the measured ones, but small ones can be far off, and in four salts with nearly degenerate d orbitals Fe's Mössbauer splittings were mostly 1.6 to 3 times too large."}, "notes": ["The gradients are for atoms at rest. Vzz is the tensor's principal value of largest size. A coupling is the size of eQVzz/h, for the isotope's tabulated quadrupole moment Q (Stone, IAEA, INDC(NDS)-0833, 2021). A site's number counts its element's sites in the structure's order.", "The gradients are those of the magnetic state, whose order, uneven filling of the orbitals or slight distortion can give a site a gradient or an asymmetry that the structure's symmetry forbids. Where it makes a site's atoms differ, the largest is given. An NQR line leaves out the hyperfine field of that order, which would split it.", "The remaining notes are on the crystal's structure and ground state.", "r²SCAN+U can choose the wrong magnetic order, or give one to a crystal that really has none."], "caution": "Some of these results are doubtful; see the notes after them.", "structure": {"cell": {"a": 9.774, "b": 5.6, "c": 5.719, "beta": 124.12}, "sites": [["Ni", "2a", 0, 0, 0], ["Ni", "2d", 0, 0.5, 0.5], ["Ni", "4e", 0.25, 0.25, 0], ["Co", "2b", 0, 0.5, 0], ["O", "4i", 0.2489, 0, 0.2135], ["O", "4i", 0.2655, 0, 0.7981], ["O", "8j", 0.0208, 0.2637, 0.7876]], "relaxed_in": "r²SCAN+U (U = 2.4 eV on Ni and 2.3 eV on Co)", "starting_structure": "a calculated one from the Materials Project"}, "values": {"sites": {"Ni1": {"Vzz_1e21_V_per_m2": 1.13, "asymmetry": 0.71, "isotope": "61Ni", "quadrupole_coupling_size_MHz": 4.42, "highest_NQR_line_MHz": 2.39}, "Ni2": {"Vzz_1e21_V_per_m2": -1.57, "asymmetry": 0.72, "isotope": "61Ni", "quadrupole_coupling_size_MHz": 6.17, "highest_NQR_line_MHz": 3.34}, "Ni3": {"Vzz_1e21_V_per_m2": -1.89, "asymmetry": 0.65, "isotope": "61Ni", "quadrupole_coupling_size_MHz": 7.39, "highest_NQR_line_MHz": 3.95}, "Co": {"Vzz_1e21_V_per_m2": -0.94, "asymmetry": 0.84, "Vzz_axis": "at 64° to its shortest bond (to O)", "isotope": "59Co", "quadrupole_coupling_size_MHz": 9.6, "highest_NQR_line_MHz": 1.9}, "O1": {"Vzz_1e21_V_per_m2": 2.86, "asymmetry": 0.25, "isotope": "17O", "quadrupole_coupling_size_MHz": 1.77, "highest_NQR_line_MHz": 0.525}, "O2": {"Vzz_1e21_V_per_m2": -7.05, "asymmetry": 0.37, "isotope": "17O", "quadrupole_coupling_size_MHz": 4.36, "highest_NQR_line_MHz": 1.27}, "O3": {"Vzz_1e21_V_per_m2": -5.28, "asymmetry": 0.4, "isotope": "17O", "quadrupole_coupling_size_MHz": 3.27, "highest_NQR_line_MHz": 0.952}}}, "ground_state": {"method": "r²SCAN+U", "program": "our DFT code", "energy_above_hull_meV_per_atom": 75, "magnetic_order": "ferromagnetic"}, "notes_on_the_results": {"notes": ["By Löwdin's projections, Co's d orbitals hold 7.28 electrons, and dxy + dx²−y² − (dxz + dyz)/2 − dz² is −0.13, with z along the axis of Vzz. These counts move charge from anions to cations, so they compare only between sites with like neighbours, and to about 0.03 electron. A positive imbalance makes Vzz more positive, but uneven p orbitals, which aren't counted, often outweigh it.", "The gradient at Ni1, Ni2 and Ni3 is less sure than the known error says. In our repeats of gradients over 0.3 × 10²¹ V/m² that passed our other checks, our DFT code's and VASP's sizes differed by over a quarter at 17 of 48 sites of Ni and 12 of 44 of Ir, against 4% of all others.", "At Ni1, Ni2, Ni3, O1, O2 and O3, a coarser mesh of k-points may change the gradient by up to a quarter, or by 0.04 × 10²¹ V/m² where it is small.", "Where the asymmetry is near 1, Vzz's sign and axis say little.", "The remaining notes are on the crystal's structure and ground state.", "The electrons with a U may settle in several states, and this is the lowest that a search found in this cell.", "The crystal comes out as a metal with its U, which suits insulators: a U favours moments, and an order of charges or orbitals that would open a gap can be missed."]}, "run_times": {"this_property": ["Our DFT code, r²SCAN+U single point with electric field gradients, 2 runs (13 atoms, spin-polarised): 48 s (700 k-points) and 1.7 min (1,584 k-points) on 16 vCPUs (AMD EPYC).", "Our DFT code, r²SCAN+U single point (13 atoms, 700 k-points, spin-polarised): 53 s on 16 vCPUs (AMD EPYC).", "Together these used 54 vCPU-minutes."]}}